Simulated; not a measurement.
{"formula": "KAlPo2", "space_group": "I4/mcm", "property": "refractive index and optical absorption", "method": {"name": "r²SCAN with spin–orbit coupling, by independent particles, with the shift that would give HSE06's gap without the coupling, and without excitons, local fields or phonons", "program": "dft", "known_error": "In our tests it missed 15 measured gaps of compounds of Tl, Pb or Bi by 0.4 eV on average, mostly too low, and eight refractive indices were 4% too high."}, "notes": ["Each transition is smeared by 0.1 eV, which limits how well an onset is placed.", "The remaining notes are on the crystal's structure and ground state.", "Nearly all the compounds of Po from which the hull is built are copies of like elements' compounds, so a missing competing phase is likelier than usual.", "Without spin–orbit coupling, the gap in r²SCAN+rVV10 of a compound of Pb, Bi or Po can be far wider than the real one, as it is in PbTe and Bi₂Te₃.", "With spin–orbit coupling a gap in r²SCAN+rVV10 is usually too narrow, so it needn't be nearer the real one than the gap without."], "caution": "Some of these results are doubtful; see the notes after them.", "values": {"refractive_index_at_long_wavelengths": 2.77, "electronic_permittivity": 7.67, "refractive_index_at_589_nm": 3.44, "refractive_index_at_589_nm_by_polarisation": {"across c": 3.21, "along c": 3.87}, "birefringence_at_long_wavelengths": 0.354, "birefringence_at_589_nm": 0.666, "abbe_number": null, "onset_of_direct_absorption_at_1_per_μm_eV": 1.83, "onset_above_band_gap_eV": 0.5, "onset_of_direct_absorption_at_10_per_μm_eV": 2.28, "direct_absorption_at_589_nm_per_μm": 3.7, "efficiency_of_an_ideal_solar_cell_0.5_μm_thick_by_direct_absorption_percent": 17.5}, "structure": {"cell": {"a": 8.757, "c": 7.111}, "sites": [["K", "4a", 0, 0, 0.25], ["Al", "4b", 0, 0.5, 0.25], ["Po", "8h", 0.1693, 0.6693, 0]], "relaxed_in": "r²SCAN+rVV10", "starting_structure": "a guess, made by putting other elements into another crystal's structure, with its cell estimated from like compounds, by learned potentials and a fit to DFT's volumes"}, "ground_state": {"method": "r²SCAN+rVV10", "program": "dft", "energy_above_hull_meV_per_atom": 0, "magnetic_order": "none"}, "notes_on_the_results": {"notes": ["Every transition is moved up by 0.27 eV, which without the coupling would make the least direct gap 2.02 eV, as in HSE06. The coupling narrows r²SCAN's least direct gap by 0.23 eV, to 1.52 eV, which the shift makes 1.78 eV. It narrows r²SCAN's band gap by 0.55 eV, and the same change turns the 1.89 eV in HSE06 into 1.34 eV.", "The absorption at 589 nm is rough: near that height above the edge, a sum on this k-mesh without the coupling can give over three times the converged absorption. The absorption that is given below without the coupling is the converged one.", "The polarisations' onsets lie close together: their spread, from where one reaches 1 per μm to where all do, is 0.03 eV.", "Up to 9 eV, the mean ε₂, smoothed by 0.1 eV, has a peak of 11 at 4.3 eV.", "Light of 589 nm lies above the direct gap, so the index there is the real part of a complex one, which we haven't tested and which can change fast with the wavelength. The mean index rises by 0.0787 from 656 to 486 nm, for an Abbe number of 31.2, which doesn't count, since the crystal absorbs at or near those wavelengths.", "Sunlight (AM1.5G) offers 35.1 mA/cm² above the band gap of 1.34 eV, of which a film 500 nm thick on a mirror, with no reflection at its front, absorbs 18.6 by direct transitions. With only the radiative loss of a perfect absorber with that gap, a film's efficiency would be 17.5%. With so indirect a gap a real film also absorbs with a phonon's help, as silicon does, and could be far more efficient.", "Without the coupling, by the same functional and shift, absorption would reach 1 per μm at 2.50 eV, which is 0.61 eV above its band gap of 1.89 eV; at 589 nm the absorption would be under 0.01 per μm and the index 3.04; a film's efficiency would be 9.4%."]}, "run_times": {"this_property": ["r²SCAN single point, 2 runs (8 atoms): 8 s (32 k-points) and 28 s (192 k-points) on 4 vCPUs (Intel Xeon).", "r²SCAN single point with band energies, 2 runs (8 atoms, 32 k-points): 18 s (bands at 12 k-points) and 30 s (bands at 36 k-points) on 4 vCPUs (Intel Xeon).", "HSE06 single point with band energies (8 atoms, 45 k-points, bands at 5 k-points): 49 s on 16 vCPUs (Intel Xeon).", "r²SCAN+SOC single point with band energies (8 atoms, 32 k-points, with a search for the band edges over many further k-points): 2.3 min on 16 vCPUs (Intel Xeon).", "r²SCAN+SOC single point with independent-particle optics (8 atoms, 5×5×5 k-mesh, 20×20×20 k-mesh for the optics, 96 empty bands): 18 min on 32 vCPUs (AMD EPYC).", "r²SCAN single point with independent-particle optics (8 atoms, 5×5×5 k-mesh, 20×20×20 k-mesh for the optics, 48 empty bands): 5.8 min on 16 vCPUs (Intel Xeon).", "r²SCAN single point with independent-particle optics (8 atoms, 4×4×4 k-mesh, 48 empty bands, k·p interpolation between the k-points): 3.9 min on 4 vCPUs (Intel Xeon).", "Together these used 13 vCPU-hours."]}}